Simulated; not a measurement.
{"formula": "UGeH", "space_group": "Cmcm", "property": "Bader charges", "method": {"name": "r²SCAN, with Bader's analysis of the density", "program": "our DFT code", "known_error": "In our tests on over 100 crystals, our DFT code's and VASP's mean charges of an element differed by 0.01 e in the median, and by about 0.3 e at most, in perchlorates, where our DFT code's match a calculation with all the electrons."}, "notes": ["A Bader charge is not an oxidation state: in a salt it's usually smaller, and in an alloy it also counts how the atoms share the space.", "Our own script averages the atoms' charges, and gives any maximum of the density on a bond between two like atoms of a non-metal or metalloid to those atoms.", "Electrons between the atoms, as in an electride, count as an atom's unless the density has a maximum there.", "The values leave out spin–orbit coupling.", "The remaining notes are on the crystal's structure and ground state.", "A partly filled 5f shell has several states in r²SCAN, and a calculation can end in one that is up to 0.1 eV per atom above the lowest, with another gap and another ranking of the magnetic orders. In our tests, r²SCAN's volumes for metals with moments on uranium ran from 4% too small to 7% too large.", "DFT can miss strong correlation in the 5f bands of uranium, so the real states at the Fermi level may be quite different.", "r²SCAN can give a metal moments that are too large, or that the real one lacks, and can choose the wrong order."], "caution": "The crystal's structure or ground state is in some doubt; see the notes after the results.", "structure": {"cell": {"a": 4.117, "b": 11.717, "c": 4.007}, "sites": [["U", "4c", 0, 0.1523, 0.25], ["Ge", "4c", 0, 0.4345, 0.25], ["H", "4c", 0, 0.7467, 0.25]], "relaxed_in": "r²SCAN", "starting_structure": "a calculated one from the Alexandria database"}, "values": {"mean_charges_e": {"U": 1.53, "Ge": -0.89, "H": -0.64}, "mean_basin_volumes_Å3": {"U": 20.8, "Ge": 21.4, "H": 6.1}}, "ground_state": {"method": "r²SCAN", "program": "our DFT code", "energy_above_hull_meV_per_atom": 0, "magnetic_order": "ferromagnetic", "kind_of_order_is_decided_in_this_method": false}, "notes_on_the_results": {"notes": ["The remaining notes are on the crystal's structure and ground state.", "The ground state's moments on uranium are the spins alone, without the orbital moments that spin–orbit coupling brings. The real moments on uranium, and their order, may be quite different, and in many such metals they vanish.", "The magnetic order is undecided, since the lowest states are too close to rank with confidence.", "Spin–orbit coupling takes the ground state's density of states at the Fermi level from 0.40 to 0.49 per eV per atom."]}, "run_times": {"this_property": ["Our DFT code, r²SCAN single point with Bader charges (6 atoms, 864 k-points, spin-polarised): 2.2 min on 4 vCPUs (Intel Xeon)."]}}